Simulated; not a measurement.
{"formula": "CePu2O6", "space_group": "P-3m1", "property": "magnetic ground state among collinear orders", "method": {"name": "r²SCAN+U (U = 1 eV on Ce and 1 eV on Pu)", "program": "dft", "known_error": "Our tests don't give its error for the magnetic order of a compound of Np or Pu, and it can choose the wrong order, or give one to a crystal that really has none."}, "notes": ["The moments are spins alone, and a site's is that within a sphere whose radius is about 0.4 of its atom's shortest bond.", "The values with spin–orbit coupling rest on a further run, with no atom moved and the spins started along c. All the others leave it out. A small change in an actinide's spin doesn't show that the coupling matters little.", "The moments on plutonium are the spins alone, without the orbital moment, which opposes the spin and is usually as large or larger. The real moments on plutonium, and their order, may be quite different, or they may vanish.", "In our tests on UO₂, CeO₂ and CeF₃, the gap in r²SCAN+U was about 1 to 3 eV too narrow (against the measured gaps in Chen and Kaltsoyannis, J. Phys. Chem. C 126, 11426, 2022; Lukens et al., Chemical Science, 2023; and Itoh et al., Journal of Luminescence, 2009).", "With spin–orbit coupling a gap in r²SCAN+U is usually too narrow, so it needn't be nearer the real one than the gap without."], "caution": "Some of these results are doubtful; see the notes after them.", "values": {"magnetic_order": "antiferromagnetic", "kind_of_order_is_decided_in_this_method": true, "net_moment_μB_per_formula_unit": 0.0, "site_moments_μB": {"Pu": [3.64, -3.64]}, "with_spin_orbit": {"sizes_of_spin_moments_μB": {"Pu": 3.48}}, "without_it_on_the_same_k_points": {"sizes_of_spin_moments_μB": {"Pu": 3.64}}, "list_of_orders": [{"order": "spins opposed in none of the Pu–Pu pairs at 3.82 Å, all at 3.85 Å and none at 6.67 Å", "energy_meV_per_magnetic_atom": -8.0}, {"order": "the ground state's order (spins opposed in none of the Pu–Pu pairs at 3.82 Å, all at 3.85 Å and all at 6.67 Å)", "energy_meV_per_magnetic_atom": -7.9}, {"order": "parallel spins", "energy_meV_per_magnetic_atom": 0}, {"order": "spins opposed in none of the Pu–Pu pairs at 3.82 Å, none at 3.85 Å and all at 6.67 Å", "energy_meV_per_magnetic_atom": 0.1}]}, "structure": {"cell": {"a": 3.821, "c": 9.441}, "sites": [["Ce", "1a", 0, 0, 0], ["Pu", "2d", "1/3", "2/3", 0.3335], ["O", "2c", 0, 0, 0.2532], ["O", "2d", "1/3", "2/3", 0.0838], ["O", "2d", "1/3", "2/3", 0.5861]], "relaxed_in": "r²SCAN+U (U = 1 eV on Ce and 1 eV on Pu)", "starting_structure": "a calculated one from the Alexandria database"}, "ground_state": {"method": "r²SCAN+U", "program": "dft", "energy_above_hull_meV_per_atom": 0}, "notes_on_the_results": {"notes": ["By their coarse meshes of k-points, the list's energies can be several meV off.", "Spins are parallel out to 3.82 Å, and opposed in all of the Pu–Pu pairs at 3.84 Å and in all at 5.42 Å. The spins form alternating (001) layers, 3.1 to 6.3 Å apart.", "This is the lowest state found from eight collinear starts. The list's distances and energies, per Pu, are from rougher runs with fewer k-points, on the structure relaxed from parallel spins. With the two compared states relaxed and with the full k-points, this state lies 8.1 meV per Pu below parallel spins. The order that is lowest in the list has no final run to set against this one, so the pattern of the opposed spins is in doubt. The list leaves out further states, from +3.0 up.", "The electrons with a U may settle in several states, and this is the lowest that a search found in this cell."]}}